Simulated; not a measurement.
{"formula": "FeInTeO6", "space_group": "P4_2nm", "property": "magnetic ground state among collinear orders", "method": {"name": "r²SCAN+U (U = 2.5 eV on Fe)", "program": "dft", "known_error": "On oxides and halides with a U in our tests, it told rightly whether a magnet has a net moment or is an antiferromagnet in 158 of 184, missed measured ordered moments by 0.3 μB on average, and gave an order to 10 of 11 that really have none. Its competing phases and elements may have used any of our builds. Put on one zero, their energies agreed within 0.13 meV per atom in nine of ten, but about one magnetic run in fifty ended in another state."}, "notes": ["The moments are spins alone, and a site's is that within a sphere whose radius is about 0.4 of its atom's shortest bond.", "A label such as O1 counts that element's sites, in the structure's order.", "The values with spin–orbit coupling rest on a further run, with no atom moved and the spins started along c. All the others leave it out.", "In our tests on oxides, the gap in r²SCAN with a U missed measured ones by 0.5 eV on average, and was about as often too wide as too narrow."], "caution": "Some of these results are doubtful; see the notes after them.", "values": {"magnetic_order": "antiferromagnetic", "kind_of_order_is_decided_in_this_method": true, "net_moment_μB_per_formula_unit": 0.0, "site_moments_μB": {"Fe": [4.05, -4.05], "O1": [0.09, -0.09], "O2": [0.06, -0.06], "O3": [0.08, -0.08]}, "with_spin_orbit": {"sizes_of_spin_moments_μB": {"Fe": 4.05}}, "without_it_on_the_same_k_points": {"sizes_of_spin_moments_μB": {"Fe": 4.05}}, "list_of_orders": [{"order": "the ground state's order (spins opposed in half of the Fe–Fe pairs at 4.72 Å and half at 5.75 Å)", "energy_meV_per_magnetic_atom": -15.5}, {"order": "spins opposed in all of the Fe–Fe pairs at 4.72 Å and half at 5.75 Å", "energy_meV_per_magnetic_atom": -6.9}, {"order": "spins opposed in none of the Fe–Fe pairs at 4.72 Å and all at 5.75 Å", "energy_meV_per_magnetic_atom": -6.0}, {"order": "spins opposed in none of the Fe–Fe pairs at 4.72 Å and half at 5.75 Å", "energy_meV_per_magnetic_atom": -3.1}, {"order": "parallel spins", "energy_meV_per_magnetic_atom": 0}]}, "structure": {"cell": {"a": 4.716, "c": 9.378}, "sites": [["Fe", "2a", 0, 0, 0], ["In", "2a", 0, 0, 0.3302], ["Te", "2a", 0, 0, 0.6645], ["O", "4c", 0.182, 0.182, 0.8249], ["O", "4c", 0.1966, 0.1966, 0.5135], ["O", "4c", 0.2101, 0.2101, 0.1571]], "relaxed_in": "r²SCAN+U (U = 2.5 eV on Fe)", "starting_structure": "a calculated one from the Alexandria database"}, "ground_state": {"method": "r²SCAN+U", "program": "dft", "energy_above_hull_meV_per_atom": 25}, "notes_on_the_results": {"notes": ["By their coarse meshes of k-points, the list's energies can be several meV off.", "Spins are opposed in half of the Fe–Fe pairs at 4.72 Å and in half at 5.75 Å. The spins form (100) layers 2.4 Å apart, two up and two down.", "This is the lowest state found from eight collinear starts. The list's distances and energies, per Fe, are from rougher runs with fewer k-points, on the structure relaxed from parallel spins. With the full k-points, and relaxed only where that promised a gain, this state lies 15.5 meV per Fe below parallel spins. Relaxing this order promised next to no gain, so its structure is the one to which the parallel start relaxed. The list leaves out the state without moments, which lies at +2820."]}}